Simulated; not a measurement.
{"formula": "Mg3Ru2RhSn3", "space_group": "P-62m", "property": "Bader charges", "method": {"name": "r²SCAN, with Bader's analysis of the density", "program": "our DFT code", "known_error": "In our tests on over 100 crystals, our DFT code's and VASP's mean charges of an element differed by 0.01 e in the median, and by about 0.3 e at most, in perchlorates, where our DFT code's match a calculation with all the electrons."}, "notes": ["A Bader charge is not an oxidation state: in a salt it's usually smaller, and in an alloy it also counts how the atoms share the space.", "Our own script averages the atoms' charges, and gives any maximum of the density on a bond between two like atoms of a non-metal or metalloid to those atoms.", "Electrons between the atoms, as in an electride, count as an atom's unless the density has a maximum there.", "The values leave out spin–orbit coupling."], "values": {"mean_charges_e": {"Mg": 1.57, "Ru": -1.17, "Rh": -2.04, "Sn": -0.11}, "mean_basin_volumes_Å3": {"Mg": 5.6, "Ru": 22.9, "Rh": 26.8, "Sn": 22.6}}, "structure": {"cell": {"a": 7.465, "c": 3.258}, "sites": [["Mg", "3f", 0.2728, 0, 0], ["Ru", "2c", "1/3", "2/3", 0], ["Rh", "1b", 0, 0, 0.5], ["Sn", "3g", 0.6202, 0, 0.5]], "relaxed_in": "r²SCAN", "starting_structure": "a calculated one from the Alexandria database"}, "ground_state": {"method": "r²SCAN", "program": "our DFT code", "energy_above_hull_meV_per_atom": 105, "magnetic_order": "none"}, "run_times": {"this_property": ["Our DFT code, r²SCAN single point with Bader charges (9 atoms, 735 k-points): 36 s on 4 vCPUs (AMD EPYC)."]}}